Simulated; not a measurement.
{"material": "Ti₅Ge₃ on 4H-SiC(0001)", "family": "contacts to silicon carbide", "design": {"semiconductor": "4H-SiC", "face": "(0001)", "contact": "Ti5Ge3"}, "name": "Ti₅Ge₃ on 4H-SiC(0001)", "semiconductor": "4H-SiC", "semiconductor_face": "(0001)", "contact": "Ti5Ge3", "contact_structure": "Mn₅Si₃ type", "contact_space_group": "P6_3/mcm", "spin": "none, so any magnetic order is left out", "terminating_element": null, "segregated_element": null, "method": "Periodic cells of alternating semiconductor and contact, each with two interfaces and its own orientation of the contact, which takes the strain. The learned potential PET-MAD chose each cell's endings and arrangement. Our DFT code then relaxed all but the semiconductor's middle in r²SCAN (PAW, 480 eV). A barrier joins r²SCAN's Fermi level to the bulk's HSE06 band edges through the electrostatic potential in that middle, with spin–orbit coupling in the valence edge. It is the named face's, and the interface energy is the mean of that face's and the opposite one's. The interface energy is against the bulk semiconductor and the strained contact, whose strain energy is the learned potential's, at the chemical potentials given, and against the pure element for any added atoms. A relaxation has settled once its forces are under 0.12 eV/Å and the next step promises under 0.03 eV, or once they are under 0.35 eV/Å and two steps have gained under 0.03 eV.", "check_against_measurements": {"summary": "This method failed its comparison with measurements on such contacts. Against 8 published barriers of cleanly laid or reacted contacts on bare 6H-SiC, it was 0.39 eV off (root mean square), and 0.18 eV too high on average. Seven more, on oxygen-covered 3C-SiC, were 0.71 eV too low. Over all 15, the difference between two contacts was 0.51 eV off, which is worse than the 0.41 eV of predicting none, and had the right sign in only 12 of 23 pairs that differ by 0.2 eV or more. Most compounds, and interface energies, are unchecked. The calculated gaps are 0.11 to 0.14 eV under the measured ones in Hara's thesis (Kyoto University). So these values are this method's, and aren't known to be a real contact's.", "properties": {}}, "notes": ["with one cell, the barrier is that of the arrangement found, and another search could give a different one", "on this polar face the barrier is rough, as the potential's slope in the semiconductor's middle is followed in a straight line to the face", "every interface is clean and at 0 K; the search lets the outer 3 to 4 Å of each crystal mix, which for a reactive metal can take up most or all of the contact, as that may be only 11 Å thick", "the search is short and can miss the lowest arrangement, and the barriers have no image lowering or band bending", "the k-mesh is shifted to leave out the zone's centre, so states at a band's very edge aren't sampled; a negative barrier means that the Fermi level lies in the band, and its size is rough", "VASP supplied the band edges' small steps from the k-mesh to the true extrema, and the spin–orbit shift", "the search could add or remove outer atoms, so the element that meets the contact needn't be the one that usually ends this face"], "electron_barrier_eV": 0.91, "hole_barrier_eV": 2.23, "hse06_band_gap_eV": 3.14, "interface_energy_J_per_m2": 1.98, "values_are": "means over the cells", "cells_without_a_result": 0, "barrier_standard_error_eV": 0.27, "barrier_standard_error_is": "from the 0.27 eV by which such a contact's cells usually scatter", "chemical_potentials_against_the_elements_eV": {"Si": -0.36, "C": -0.36, "Ti": -0.61, "Ge": -1.01}, "cells": [{"contact_face": "(11-20)", "contact_strains_percent": [2.5, -5.9], "area_angstrom2": 65.5, "formula": "C72Ge18Si74Ti36", "electron_barrier_eV": 0.91, "hole_barrier_eV": 2.23, "interface_energy_J_per_m2": 1.98, "rough_electron_barrier_at_the_opposite_face_eV": 1.24, "k_mesh": [6, 2, 1], "largest_force_eV_per_angstrom": 0.083, "relaxation_settled": true, "thickest_mixed_layer_angstrom": 0.7, "contact_atoms": 54, "contact_atoms_over_3.6_angstrom_from_the_semiconductors": 33, "structure_from_the_learned_potential": {"lattice_angstrom": [[0.0, 5.327, 0.0], [-12.303, 0.0, 0.0], [-4.691, 1.767, 36.357]], "species": ["Ti", "Ti", "Ge", "Ti", "Ge", "Ge", "Ti", "Ge", "Ge", "Ge", "Ti", "Ti", "Si", "Ti", "Ti", "Ti", "Ti", "Ti", "C", "C", "C", "C", "C", "C", "C", "C", "Si", "Si", "Si", "Si", "Si", "Si", "Si", "Si", "C", "C", "C", "C", "C", "C", "C", "C", "Si", "Si", "Si", "Si", "Si", "Si", "Si", "Si", "C", "C", "C", "C", "C", "C", "C", "C", "Si", "Si", "Si", "Si", "Si", "Si", "Si", "Si", "C", "C", "C", "C", "C", "C", "C", "C", "Si", "Si", "Si", "Si", "Si", "Si", "Si", "Si", "C", "C", "C", "C", "C", "C", "C", "C", "Si", "Si", "Si", "Si", "Si", "Si", "Si", "Si", "C", "C", "C", "C", "C", "C", "C", "C", "Si", "Si", "Si", "Si", "Si", "Si", "Si", "Si", "C", "C", "C", "C", "C", "C", "C", "C", "Si", "Si", "Si", "Si", "Si", "Si", "Si", "Si", "C", "C", "C", "C", "C", "C", "C", "C", "Si", "Si", "Si", "Si", "Si", "Si", "Si", "Si", "C", "C", "C", "C", "C", "C", "C", "C", "Si", "Si", "Si", "Si", "Si", "Si", "Si", "Si", "Ti", "Ti", "Ti", "Ti", "Ti", "Si", "Ge", "Ti", "Ti", "Ge", "Ge", "Ti", "Ti", "Ge", "Ge", "Ti", "Ti", "Ge", "Ti", "Ti", "Ti", "Ti", "Ti", "Ti", "Ge", "Ge", "Ge", "Ti", "Ti", "Ge", "Ge", "Ge", "Ti", "Ti", "Ti", "Ti", "Ti", "Ti"], "cartesian_positions_angstrom": [[-3.07, 2.52, -15.335], [-12.278, 2.502, -15.366], [-7.676, 5.246, -15.192], [-7.67, 2.584, -14.555], [-4.006, 5.092, -14.42], [-11.342, 5.087, -14.426], [-1.521, 5.029, -14.072], [-5.249, 2.654, -13.708], [-10.103, 2.646, -13.709], [-1.51, 2.331, -13.449], [-9.062, 5.222, -12.962], [-6.292, 5.224, -12.958], [-7.726, 2.404, -12.221], [-4.202, 0.992, -12.017], [-3.168, 3.611, -12.01], [-12.186, 3.623, -12.01], [-11.157, 0.993, -12.01], [-1.536, 0.876, -11.519], [-6.091, 0.039, -10.568], [-9.29, 0.041, -10.562], [-4.541, 2.648, -10.397], [-10.838, 2.65, -10.394], [-7.695, 2.676, -10.407], [-3.07, 5.309, -10.325], [-12.308, 5.31, -10.324], [-1.54, 2.663, -10.303], [-7.691, 4.514, -9.958], [-6.123, 1.779, -9.839], [-9.258, 1.779, -9.829], [-4.658, 4.425, -9.792], [-10.721, 4.426, -9.786], [-1.537, 4.392, -9.655], [-3.1, 1.797, -9.625], [-12.282, 1.798, -9.626], [-7.689, 4.455, -7.989], [-6.148, 1.772, -7.927], [-9.234, 1.773, -7.922], [-4.624, 4.434, -7.89], [-10.757, 4.434, -7.886], [-1.539, 4.438, -7.805], [-3.074, 1.766, -7.789], [-12.308, 1.766, -7.789], [-6.173, 3.551, -7.292], [-7.69, 0.881, -7.299], [-9.206, 3.552, -7.29], [-4.64, 0.877, -7.235], [-10.741, 0.877, -7.233], [-3.096, 3.556, -7.205], [-12.285, 3.556, -7.204], [-1.539, 0.883, -7.174], [-12.296, 3.555, -5.33], [-1.537, 0.888, -5.311], [-9.218, 3.551, -5.38], [-10.754, 0.885, -5.348], [-6.16, 3.55, -5.38], [-7.69, 0.884, -5.384], [-3.083, 3.555, -5.331], [-4.625, 0.885, -5.348], [-10.751, 4.437, -4.722], [-12.293, 1.774, -4.712], [-7.689, 4.44, -4.737], [-9.217, 1.777, -4.733], [-4.628, 4.438, -4.723], [-6.162, 1.777, -4.734], [-1.538, 4.436, -4.707], [-3.086, 1.774, -4.713], [-10.765, 4.44, -2.836], [-12.303, 1.776, -2.836], [-7.69, 4.44, -2.836], [-9.227, 1.776, -2.836], [-4.614, 4.44, -2.836], [-6.152, 1.776, -2.836], [-1.538, 4.44, -2.836], [-3.076, 1.776, -2.836], [-9.227, 5.327, -2.205], [-10.765, 2.664, -2.205], [-6.152, 5.327, -2.205], [-7.69, 2.664, -2.205], [-3.076, 5.327, -2.205], [-4.614, 2.664, -2.205], [0.0, 0.0, -2.205], [-1.538, 2.664, -2.205], [-9.227, 5.327, -0.312], [-10.765, 2.664, -0.312], [-6.152, 5.327, -0.312], [-7.69, 2.664, -0.312], [-3.076, 5.327, -0.312], [-4.614, 2.664, -0.312], [0.0, 0.0, -0.312], [-1.538, 2.664, -0.312], [-10.765, 4.44, 0.312], [-12.303, 1.776, 0.312], [-7.69, 4.44, 0.312], [-9.227, 1.776, 0.312], [-4.614, 4.44, 0.312], [-6.152, 1.776, 0.312], [-1.538, 4.44, 0.312], [-3.076, 1.776, 0.312], [-10.765, 4.44, 2.199], [-12.303, 1.776, 2.199], [-7.69, 4.44, 2.199], [-9.227, 1.776, 2.199], [-4.614, 4.44, 2.199], [-6.152, 1.776, 2.199], [-1.538, 4.44, 2.199], [-3.076, 1.776, 2.199], [-12.303, 3.552, 2.83], [-1.538, 0.888, 2.83], [-9.227, 3.552, 2.83], [-10.765, 0.888, 2.83], [-6.152, 3.552, 2.83], [-7.69, 0.888, 2.83], [-3.076, 3.552, 2.83], [-4.614, 0.888, 2.83], [-12.303, 3.556, 4.73], [-1.534, 0.887, 4.727], [-9.23, 3.548, 4.732], [-10.762, 0.89, 4.736], [-6.153, 3.555, 4.728], [-7.693, 0.886, 4.734], [-3.073, 3.551, 4.724], [-4.613, 0.895, 4.725], [-10.763, 4.44, 5.35], [-12.303, 1.782, 5.342], [-7.695, 4.435, 5.349], [-9.225, 1.776, 5.362], [-4.609, 4.446, 5.33], [-6.156, 1.778, 5.346], [-1.541, 4.44, 5.349], [-3.069, 1.774, 5.343], [-4.604, 4.448, 7.21], [-12.303, 1.788, 7.239], [-3.06, 1.773, 7.239], [-6.154, 1.773, 7.241], [-7.699, 4.431, 7.248], [-10.767, 4.443, 7.251], [-1.545, 4.442, 7.251], [-9.224, 1.779, 7.279], [-4.602, 2.678, 7.815], [-6.148, 5.303, 7.846], [-0.007, 0.016, 7.849], [-10.776, 2.669, 7.872], [-1.533, 2.668, 7.877], [-9.226, 5.32, 7.89], [-3.086, 5.328, 7.884], [-7.677, 2.671, 7.904], [-4.587, 2.682, 9.675], [-6.136, 5.263, 9.711], [-0.018, 0.029, 9.732], [-10.799, 2.67, 9.798], [-9.235, 5.313, 9.806], [-3.096, 5.322, 9.805], [-1.522, 2.669, 9.801], [-7.658, 2.665, 9.835], [-6.047, 1.707, 10.235], [-9.248, 1.778, 10.33], [-10.826, 4.449, 10.349], [-3.108, 1.796, 10.341], [-1.515, 4.457, 10.367], [-0.013, 1.75, 10.456], [-4.631, 4.388, 10.489], [-7.656, 4.513, 10.557], [-7.528, 2.409, 12.115], [-2.82, 0.108, 12.273], [-1.882, 2.786, 12.334], [-9.799, 0.169, 12.362], [-10.515, 2.835, 12.376], [-5.477, 0.969, 12.455], [-0.048, 1.135, 13.138], [-4.876, 3.957, 13.325], [-7.544, 4.709, 13.436], [-3.715, 1.704, 14.121], [-8.756, 1.758, 14.196], [-0.064, 3.992, 14.205], [-6.255, 1.699, 14.743], [-2.522, 4.144, 14.683], [-9.924, 4.26, 14.756], [-1.469, 1.52, 15.415], [-11.0, 1.61, 15.468], [-6.194, 4.339, 15.579], [-8.263, 2.995, 16.439], [-4.07, 0.271, 16.347], [-4.156, 2.933, 16.38], [-8.316, 0.318, 16.378], [-10.891, 4.326, 17.165], [-1.516, 4.258, 17.113], [-6.2, 1.596, 17.385], [-9.947, 1.663, 17.918], [-2.464, 1.625, 17.892], [-6.204, 4.281, 18.274], [-0.056, 1.614, 18.437], [-8.684, 4.324, 18.67], [-3.722, 4.287, 18.637], [-0.066, 4.268, 19.228], [-4.663, 1.61, 19.439], [-7.733, 1.64, 19.453], [-2.158, 2.96, 20.284], [-10.317, 0.304, 20.254], [-10.267, 2.976, 20.299], [-2.114, 0.291, 20.25]]}, "structure_relaxed_in_r2scan": {"lattice_angstrom": [[0.0, 5.327, 0.0], [-12.303, 0.0, 0.0], [-4.692, 1.755, 36.34]], "species": ["Ti", "Ti", "Ge", "Ti", "Ge", "Ge", "Ti", "Ge", "Ge", "Ge", "Ti", "Ti", "Si", "Ti", "Ti", "Ti", "Ti", "Ti", "C", "C", "C", "C", "C", "C", "C", "C", "Si", "Si", "Si", "Si", "Si", "Si", "Si", "Si", "C", "C", "C", "C", "C", "C", "C", "C", "Si", "Si", "Si", "Si", "Si", "Si", "Si", "Si", "C", "C", "C", "C", "C", "C", "C", "C", "Si", "Si", "Si", "Si", "Si", "Si", "Si", "Si", "C", "C", "C", "C", "C", "C", "C", "C", "Si", "Si", "Si", "Si", "Si", "Si", "Si", "Si", "C", "C", "C", "C", "C", "C", "C", "C", "Si", "Si", "Si", "Si", "Si", "Si", "Si", "Si", "C", "C", "C", "C", "C", "C", "C", "C", "Si", "Si", "Si", "Si", "Si", "Si", "Si", "Si", "C", "C", "C", "C", "C", "C", "C", "C", "Si", "Si", "Si", "Si", "Si", "Si", "Si", "Si", "C", "C", "C", "C", "C", "C", "C", "C", "Si", "Si", "Si", "Si", "Si", "Si", "Si", "Si", "C", "C", "C", "C", "C", "C", "C", "C", "Si", "Si", "Si", "Si", "Si", "Si", "Si", "Si", "Ti", "Ti", "Ti", "Ti", "Ti", "Si", "Ge", "Ti", "Ti", "Ge", "Ge", "Ti", "Ti", "Ge", "Ge", "Ti", "Ti", "Ge", "Ti", "Ti", "Ti", "Ti", "Ti", "Ti", "Ge", "Ge", "Ge", "Ti", "Ti", "Ge", "Ge", "Ge", "Ti", "Ti", "Ti", "Ti", "Ti", "Ti"], "cartesian_positions_angstrom": [[-3.06, 2.538, -15.348], [-12.303, 2.539, -15.373], [-7.678, 5.264, -15.154], [-7.672, 2.611, -14.514], [-3.989, 5.089, -14.47], [-11.367, 5.089, -14.467], [-1.526, 4.983, -14.017], [-5.24, 2.687, -13.724], [-10.125, 2.692, -13.726], [-1.521, 2.305, -13.461], [-9.102, 5.237, -12.963], [-6.256, 5.252, -12.956], [-7.759, 2.386, -12.194], [-4.128, 1.01, -12.079], [-3.141, 3.623, -11.977], [-12.224, 3.627, -11.972], [-11.212, 1.012, -12.063], [-1.533, 0.886, -11.506], [-6.105, 0.03, -10.562], [-9.275, 0.03, -10.55], [-4.549, 2.648, -10.399], [-10.828, 2.648, -10.39], [-7.696, 2.666, -10.392], [-3.075, 5.314, -10.325], [-12.297, 5.314, -10.323], [-1.536, 2.675, -10.284], [-7.69, 4.505, -9.95], [-6.122, 1.767, -9.842], [-9.259, 1.764, -9.824], [-4.661, 4.429, -9.802], [-10.715, 4.428, -9.793], [-1.536, 4.405, -9.658], [-3.106, 1.805, -9.646], [-12.271, 1.805, -9.642], [-7.688, 4.452, -7.976], [-6.145, 1.771, -7.924], [-9.234, 1.771, -7.912], [-4.623, 4.435, -7.891], [-10.756, 4.435, -7.884], [-1.538, 4.442, -7.808], [-3.073, 1.766, -7.801], [-12.306, 1.766, -7.798], [-6.169, 3.55, -7.293], [-7.688, 0.881, -7.298], [-9.208, 3.551, -7.289], [-4.636, 0.877, -7.24], [-10.744, 0.877, -7.235], [-3.096, 3.556, -7.214], [-12.284, 3.556, -7.211], [-1.538, 0.886, -7.184], [-12.297, 3.554, -5.33], [-1.538, 0.888, -5.314], [-9.219, 3.549, -5.373], [-10.758, 0.884, -5.343], [-6.16, 3.549, -5.375], [-7.689, 0.883, -5.38], [-3.082, 3.554, -5.331], [-4.622, 0.884, -5.346], [-10.752, 4.437, -4.724], [-12.295, 1.774, -4.715], [-7.689, 4.439, -4.739], [-9.218, 1.775, -4.736], [-4.627, 4.437, -4.726], [-6.161, 1.775, -4.736], [-1.538, 4.438, -4.711], [-3.085, 1.774, -4.716], [-10.765, 4.44, -2.836], [-12.303, 1.776, -2.836], [-7.69, 4.44, -2.836], [-9.227, 1.776, -2.836], [-4.614, 4.44, -2.836], [-6.152, 1.776, -2.836], [-1.538, 4.44, -2.836], [-3.076, 1.776, -2.836], [-9.227, 5.327, -2.205], [-10.765, 2.664, -2.205], [-6.152, 5.327, -2.205], [-7.69, 2.664, -2.205], [-3.076, 5.327, -2.205], [-4.614, 2.664, -2.205], [0.0, 0.0, -2.205], [-1.538, 2.664, -2.205], [-9.227, 5.327, -0.312], [-10.765, 2.664, -0.312], [-6.152, 5.327, -0.312], [-7.69, 2.664, -0.312], [-3.076, 5.327, -0.312], [-4.614, 2.664, -0.312], [0.0, 0.0, -0.312], [-1.538, 2.664, -0.312], [-10.765, 4.44, 0.312], [-12.303, 1.776, 0.312], [-7.69, 4.44, 0.312], [-9.227, 1.776, 0.312], [-4.614, 4.44, 0.312], [-6.152, 1.776, 0.312], [-1.538, 4.44, 0.312], [-3.076, 1.776, 0.312], [-10.765, 4.44, 2.199], [-12.303, 1.776, 2.199], [-7.69, 4.44, 2.199], [-9.227, 1.776, 2.199], [-4.614, 4.44, 2.199], [-6.152, 1.776, 2.199], [-1.538, 4.44, 2.199], [-3.076, 1.776, 2.199], [-12.303, 3.552, 2.83], [-1.538, 0.888, 2.83], [-9.227, 3.552, 2.83], [-10.765, 0.888, 2.83], [-6.152, 3.552, 2.83], [-7.69, 0.888, 2.83], [-3.076, 3.552, 2.83], [-4.614, 0.888, 2.83], [-12.303, 3.552, 4.728], [-1.532, 0.884, 4.725], [-9.23, 3.546, 4.73], [-10.763, 0.887, 4.736], [-6.153, 3.551, 4.726], [-7.694, 0.883, 4.731], [-3.072, 3.549, 4.72], [-4.612, 0.892, 4.721], [-10.764, 4.437, 5.353], [-12.303, 1.779, 5.348], [-7.695, 4.432, 5.353], [-9.225, 1.775, 5.364], [-4.608, 4.443, 5.332], [-6.156, 1.774, 5.345], [-1.54, 4.437, 5.35], [-3.067, 1.772, 5.342], [-4.603, 4.442, 7.207], [-12.304, 1.784, 7.243], [-3.059, 1.77, 7.231], [-6.154, 1.766, 7.231], [-7.698, 4.428, 7.25], [-10.768, 4.439, 7.251], [-1.542, 4.439, 7.249], [-9.224, 1.777, 7.277], [-4.602, 2.669, 7.812], [-6.145, 5.298, 7.85], [-0.007, 0.012, 7.858], [-10.777, 2.664, 7.88], [-1.534, 2.666, 7.884], [-9.227, 5.319, 7.891], [-3.084, 5.325, 7.88], [-7.672, 2.666, 7.906], [-4.585, 2.664, 9.664], [-6.126, 5.263, 9.707], [-0.013, 0.025, 9.74], [-10.795, 2.666, 9.802], [-9.236, 5.319, 9.797], [-3.086, 5.316, 9.793], [-1.521, 2.667, 9.808], [-7.641, 2.659, 9.844], [-6.03, 1.693, 10.248], [-9.237, 1.781, 10.334], [-10.823, 4.449, 10.355], [-3.109, 1.786, 10.339], [-1.506, 4.46, 10.38], [-0.015, 1.738, 10.497], [-4.629, 4.363, 10.496], [-7.648, 4.534, 10.596], [-7.523, 2.396, 12.127], [-2.85, 0.124, 12.28], [-1.91, 2.798, 12.342], [-9.771, 0.155, 12.366], [-10.507, 2.836, 12.354], [-5.454, 1.002, 12.475], [-0.054, 1.18, 13.17], [-4.896, 3.935, 13.294], [-7.555, 4.72, 13.409], [-3.704, 1.735, 14.133], [-8.756, 1.747, 14.189], [-0.063, 3.964, 14.162], [-6.256, 1.736, 14.723], [-2.516, 4.162, 14.7], [-9.936, 4.225, 14.766], [-1.469, 1.555, 15.428], [-10.993, 1.591, 15.458], [-6.2, 4.362, 15.549], [-8.261, 2.988, 16.423], [-4.064, 0.284, 16.342], [-4.167, 2.952, 16.374], [-8.337, 0.306, 16.368], [-10.896, 4.337, 17.187], [-1.533, 4.304, 17.146], [-6.21, 1.569, 17.352], [-9.97, 1.676, 17.89], [-2.459, 1.658, 17.877], [-6.21, 4.259, 18.241], [-0.064, 1.617, 18.473], [-8.68, 4.328, 18.662], [-3.74, 4.304, 18.638], [-0.074, 4.265, 19.235], [-4.682, 1.643, 19.386], [-7.737, 1.652, 19.394], [-2.172, 2.971, 20.296], [-10.324, 0.309, 20.231], [-10.266, 2.977, 20.298], [-2.113, 0.306, 20.231]]}}], "notes_on_the_results": {"notes": ["the chemical potentials given are in the middle of the range that the two crystals allow; the search could add or remove atoms at those, as if from a reservoir, and the interface energy includes what that gained; had the two crystals been their only source, with pure elements left over, the same cells would give about 2.5 J/m², or less if those elements reacted in turn"]}, "run_times": ["structure search with the learned potential PET-MAD (200 atoms): 1,369 s on 16 vCPUs (AMD EPYC).", "r²SCAN relaxation in our DFT code (200 atoms): 260 s on 16 vCPUs (Intel Xeon).", "r²SCAN single point in our DFT code (200 atoms): 591 s on 16 vCPUs (AMD EPYC)."]}